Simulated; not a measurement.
{"formula": "Rb2TiSi6O15", "space_group": "Cc", "property": "piezoelectric response", "method": {"name": "r²SCAN, from the Berry phases and stresses of strained cells, the Born charges and the vibrations at Γ, at 0 K", "program": "dft", "known_error": "In our tests of r²SCAN on three crystals like wurtzite, d₃₃ was 2 to 20% from the measured one, and a soft crystal's coefficients, or those whose electrons' and atoms' parts largely cancel, can be much further off."}, "notes": ["The coefficients are the independent ones of one domain, in Voigt's notation, with x along a and y in the plane of a and b. e is for a held strain, and d for a free crystal. Both change sign in the inverted crystal.", "The remaining notes are on the crystal's structure and ground state.", "In a wide-gap oxide of Ti, V, Nb, Ta, Mo or W, the gap in r²SCAN is typically 0 to 15% below the measured edge of absorption, by our tests."], "caution": "Some of these results are doubtful; see the notes after them.", "structure": {"cell": {"a": 12.765, "b": 7.346, "c": 15.123, "beta": 105.09}, "sites": [["Rb", "4a", 0, 0.1237, 0], ["Rb", "4a", 0.0167, 0.3682, 0.3319], ["Ti", "4a", 0.283, 0.2601, 0.9274], ["Si", "4a", 0.0578, 0.1787, 0.7673], ["Si", "4a", 0.2222, 0.4315, 0.5615], ["Si", "4a", 0.2359, 0.0743, 0.2778], ["Si", "4a", 0.2871, 0.0278, 0.5906], ["Si", "4a", 0.3242, 0.4488, 0.2665], ["Si", "4a", 0.4962, 0.1022, 0.0775], ["O", "4a", 0.0443, 0.3012, 0.6762], ["O", "4a", 0.0971, 0.4997, 0.5501], ["O", "4a", 0.1057, 0.0214, 0.2498], ["O", "4a", 0.1343, 0.2765, 0.8545], ["O", "4a", 0.2164, 0.2096, 0.556], ["O", "4a", 0.2374, 0.1405, 0.027], ["O", "4a", 0.2364, 0.2968, 0.2808], ["O", "4a", 0.2694, 0.4937, 0.9811], ["O", "4a", 0.2897, 0.0074, 0.1972], ["O", "4a", 0.2975, 0.4886, 0.6608], ["O", "4a", 0.2981, 0.02, 0.8716], ["O", "4a", 0.3355, 0.3819, 0.8336], ["O", "4a", 0.4148, 0.0625, 0.5914], ["O", "4a", 0.4369, 0.2398, 0.9991], ["O", "4a", 0.441, 0.3445, 0.2892]], "relaxed_in": "r²SCAN", "starting_structure": "a measured one from the Crystallography Open Database"}, "values": {"largest_longitudinal_e_C_per_m2": 0.18, "largest_longitudinal_d_pC_per_N": 2.2, "largest_shear_d_pC_per_N": null, "size_of_hydrostatic_d_pC_per_N": 3.1, "largest_longitudinal_g_mV_m_per_N": 32.9, "largest_thickness_coupling_k2_percent": 0.5, "largest_shear_thickness_coupling_k2_percent": null, "largest_clamped_film_e31f_C_per_m2": 0.18, "largest_harvesting_figure_GPa": 0.47, "e_C_per_m2": {"e11": 0.05, "e12": -0.16, "e13": -0.12, "e15": 0.02, "e24": 0.13, "e26": 0.06, "e31": 0.01, "e32": 0.08, "e33": 0.15, "e35": 0.02}, "d_pC_per_N": null, "elastic_constants_GPa": {"C11": 118, "C12": 2.9, "C13": 25.8, "C22": 85.6, "C23": 6.9, "C33": 108, "C44": 38.2, "C55": 32.5, "C66": 44.5, "C15": 3.7, "C25": -0.2, "C35": 15.0, "C46": -8.3}}, "ground_state": {"method": "r²SCAN", "program": "dft", "energy_above_hull_meV_per_atom": 0, "magnetic_order": "none"}, "notes_on_the_results": {"notes": ["The longitudinal e is largest in size along (x, y, z) = (−0.11, 0.62, 0.77), at +0.18 C/m². Of that, 0.00 comes from the electrons with the atoms held, and +0.18 from the atoms' shifts, to which the vibration at 78 cm⁻¹ (47% O and 39% Rb, by kinetic energy) gives +0.13.", "A plate's most nearly longitudinal thickness vibration has a coupling k² of up to 0.5%, with the plate's normal along (x, y, z) = (−0.14, 0.63, 0.77). Along it, the static permittivity with the cell held is 7.5, and the stiffness against stretching is 91 GPa. A shear thickness vibration's k² is too unsure to count as a result, since a small error in the forces would change it by more than a quarter.", "In a film that its substrate holds in the plane, the transverse coefficient e₃₁,f, which is the charge on its faces for a stretch in the plane, is up to 0.18 C/m² in size, with the film's normal along (x, y, z) = (0.89, 0.44, −0.06). With that normal, e₃₁,f is −0.18 C/m² for a stretch along (x, y, z) = (0.37, −0.65, 0.67), against −0.10 for one across that. Of the −0.18, −0.01 comes from the electrons with the atoms held, and −0.17 from the atoms' shifts, to which the vibration at 78 cm⁻¹ (47% O and 39% Rb, by kinetic energy) gives −0.18. The harvesting figure e₃₁,f²/ε is up to 0.47 GPa, with the normal along (x, y, z) = (0.88, 0.47, −0.05), where the film's relative permittivity is 7.4.", "The strain coefficients d are too unsure to count one by one, since together they would change by more than a quarter with C₁₁, C₂₂, … C₆₆ each 1 GPa stiffer and the vibrations stiffer by their likely error. Most of that change comes from the vibrations, the lowest of which is at 26 cm⁻¹. So stiffened, the largest shear coefficient would be 3.1 pC/N. The largest longitudinal d is less sensitive, and is 2.2 pC/N in size, with the field along (x, y, z) = (−0.07, 0.72, 0.70). A plate's largest voltage coefficient g is less sensitive, and is 32.9 mV m/N in size, with the field along (x, y, z) = (−0.06, 0.73, 0.68). The hydrostatic coefficient, which is the polarisation that an equal pressure on all sides gives, is less sensitive, and is 3.1 pC/N in size.", "Those oversensitive figures came out as follows: the shear k² 1.0% and the largest shear coefficient 4.5 pC/N."]}, "run_times": {"this_property": ["r²SCAN DFPT Γ-point phonons, permittivity and Born charges with their ground state (48 atoms, 15 k-points, further k-points of its own for the field's response): 6.0 min on 16 vCPUs (Intel Xeon).", "r²SCAN single point with Berry-phase polarisation, 9 runs (48 atoms, 32 k-points): 14 to 49 s each on 16 vCPUs, summing to 5.0 min.", "Together these used 2.9 vCPU-hours."]}}